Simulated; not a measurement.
{"formula": "CsBaNbS4", "space_group": "P2_1/m", "property": "band gap under pressure", "method": {"name": "r²SCAN+rVV10, from cells of slightly less and more volume with the shape and atoms relaxed, at 0 K", "program": "dft", "known_error": "In our tests of r²SCAN on nine mostly stiff crystals without moments, the gap's dE/d ln V was on average 1.0 eV from the measured one and its dE/dP 7 meV per GPa, though a soft crystal's error per GPa can be many times that."}, "notes": ["The remaining notes are on the crystal's structure and ground state.", "The gap in r²SCAN+rVV10 is typically 20 to 30% too narrow, by our tests."], "caution": "Some of these results are doubtful; see the notes after them.", "structure": {"cell": {"a": 7.017, "b": 7.012, "c": 9.679, "beta": 109.16}, "sites": [["Cs", "2e", 0.1864, 0.25, 0.4219], ["Ba", "2e", 0.2744, 0.25, 0.9611], ["Nb", "2e", 0.6893, 0.25, 0.8021], ["S", "2e", 0.8694, 0.25, 0.046], ["S", "2e", 0.9006, 0.25, 0.6678], ["S", "4f", 0.5186, 0.0069, 0.2437]], "relaxed_in": "r²SCAN+rVV10", "starting_structure": "a calculated one from the Alexandria database"}, "values": {"gap_slope_with_pressure_meV_per_GPa": null, "gap_slope_with_log_volume_eV": null, "least_direct_gap_slope_with_log_volume_eV": null, "hydrostatic_bulk_modulus_GPa": null}, "ground_state": {"method": "r²SCAN+rVV10", "program": "dft", "energy_above_hull_meV_per_atom": 23, "band_gap_eV": 2.61, "magnetic_order": "none"}, "notes_on_the_results": {"notes": ["Under pressure the cell's shape doesn't follow smoothly, so the numbers that follow may be far off, and don't count as results. With 2% less and more volume (steps of 0.02 in ln V), and the shape and atoms relaxed, the pressure changes by +0.11 and −0.19 GPa, which is a bulk modulus of 7.5 GPa. Each 1% of volume changes a by 1.11%, b by 0.08% and c by −0.46%, and the angles too. The r²SCAN+rVV10 gap changes by −27 meV when squeezed and by +13 meV when stretched. Those make no single slope. The squeezed side alone gives a dE/d ln V of 1.35 eV and the stretched side 0.67, and neither counts as a result. The least direct gap changes by +11 meV when squeezed and by −27 meV when stretched. Those make no single slope. The squeezed side alone gives a dE/d ln V of −0.53 eV and the stretched side −1.34, and neither counts as a result.", "The remaining notes are on the crystal's structure and ground state.", "The crystal lies 23 meV per atom above another structure of this formula, one built by analogy with a form of KBaNbS₄, in space group Pnma."]}, "run_times": {"this_property": ["r²SCAN+rVV10 relaxation in a fixed cell, 9 runs (14 atoms, 90 k-points): from 17 s (4 steps) to 39 s (5 steps) on 16 vCPUs (Intel Xeon), summing to 3.8 min.", "r²SCAN+rVV10 single point with band energies, 3 runs (14 atoms, 24 k-points): from 8 s (bands at 59 k-points) to 11 s (bands at 39 k-points) on 16 vCPUs (Intel Xeon), summing to 27 s.", "Together these used 68 vCPU-minutes."]}}